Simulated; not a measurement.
{"formula": "NiAuGe2", "space_group": "P-3m1", "property": "plasma frequency and Fermi velocity", "method": {"name": "r²SCAN", "program": "The DFT code and BoltzTraP2 26.3.1", "known_error": "In our tests on 28 metals, its plasma frequencies missed the measured ones by 13% in the median and were mostly too high, most of all in the magnets Fe and FeSn, at 1.7 and 2.6 times the measured."}, "notes": ["BoltzTraP2 interpolated the bands from 375 irreducible k-points. The sums over the Fermi surface are at 300 K, without spin–orbit coupling. The plasma frequency is Drude's, unscreened. All electrons are taken to have one mean free path λ, which isn't calculated. Correlations that make electrons heavier are left out."], "values": {"plasma_frequency_eV": 6.16, "rms_fermi_velocity_1e5_m_per_s": 7.64, "resistivity_times_mean_free_path_1e-16_ohm_m2": 10.5, "lowest_plasma_frequency_eV": 4.77, "highest_plasma_frequency_eV": 6.75, "resistivity_times_mean_free_path_along_best_axis_1e-16_ohm_m2": 9.23, "resistivity_times_mean_free_path_along_worst_axis_1e-16_ohm_m2": 14.7}, "structure": {"cell": {"a": 3.788, "c": 5.214}, "sites": [["Ni", "1a", 0, 0, 0], ["Au", "1b", 0, 0, 0.5], ["Ge", "2d", "1/3", "2/3", 0.1943]], "relaxed_in": "r²SCAN", "starting_structure": "a calculated one, made by putting other elements into a structure from the Materials Project or the Crystallography Open Database and relaxing it with the learned potential PET-OMat"}, "ground_state": {"method": "r²SCAN", "program": "dft", "energy_above_hull_meV_per_atom": 42, "magnetic_order": "none"}, "notes_on_the_results": {"notes": ["The plasma frequency is 6.75 eV in the ab plane and 4.77 along c, with a root mean square of 6.16. On their own k-mesh, these sums have 0.40 states per eV and atom at the Fermi level.", "The resistivity times λ is 9.23 × 10⁻¹⁶ Ω m² in the ab plane and 14.7 along c, with a harmonic mean of 10.5."]}, "run_times": {"this_property": ["r²SCAN single point with band energies, 3 runs (4 atoms, 864 k-points): from 12 s (bands at 131 k-points) to 20 s (bands at 320 k-points) on 4 vCPUs (AMD EPYC), summing to 47 s.", "BoltzTraP2, band interpolation and Boltzmann transport, 2 runs (4 atoms, 4 bands): 8 s (131 irreducible k-points) and 8 s (375 irreducible k-points) on 4 vCPUs (AMD EPYC).", "Together these used 4.2 vCPU-minutes."]}}